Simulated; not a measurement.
{"formula": "Cs4Re6(CN)4S9", "space_group": "P-1", "property": "Bader charges", "method": {"name": "r²SCAN+rVV10, with Bader's analysis of the density", "program": "our DFT code", "known_error": "In our tests on over 100 crystals, our DFT code's and VASP's mean charges of an element differed by 0.01 e in the median, and by about 0.3 e at most, in perchlorates, where our DFT code's match a calculation with all the electrons."}, "notes": ["Sites are numbered by element in the order of the structure's list, and are given only where an element's atoms differ by 0.05 e or more.", "A Bader charge is not an oxidation state: in a salt it's usually smaller, and in an alloy it also counts how the atoms share the space.", "Our own script averages the atoms' charges, and gives any maximum of the density on a bond between two like atoms of a non-metal or metalloid to those atoms.", "The values leave out spin–orbit coupling.", "The remaining notes are on the crystal's structure and ground state.", "The gap in r²SCAN+rVV10 is typically 20 to 30% too narrow, by our tests."], "structure": {"cell": {"a": 9.886, "b": 9.976, "c": 15.073, "alpha": 102.6, "beta": 107.82, "gamma": 101.45}, "sites": [["Cs", "2i", 0.0956, 0.2924, 0.098], ["Cs", "2i", 0.0998, 0.8199, 0.5906], ["Cs", "2i", 0.2622, 0.3963, 0.8046], ["Cs", "2i", 0.2755, 0.8343, 0.2591], ["Re", "2i", 0.3291, 0.5139, 0.4153], ["Re", "2i", 0.3304, 0.0493, 0.9471], ["Re", "2i", 0.3899, 0.3627, 0.5341], ["Re", "2i", 0.3877, 0.8297, 0], ["Re", "2i", 0.4911, 0.642, 0.5987], ["Re", "2i", 0.4911, 0.915, 0.8751], ["C", "2i", 0.1377, 0.5333, 0.3185], ["C", "2i", 0.1391, 0.1062, 0.8841], ["C", "2i", 0.2581, 0.2125, 0.5733], ["C", "2i", 0.2622, 0.64, 0.0071], ["N", "2i", 0.0364, 0.1429, 0.848], ["N", "2i", 0.0357, 0.5476, 0.2613], ["N", "2i", 0.1766, 0.1368, 0.5953], ["N", "2i", 0.1935, 0.5367, 0.0148], ["S", "2i", 0.2292, 0.5134, 0.5429], ["S", "2i", 0.2292, 0.8076, 0.8371], ["S", "2i", 0.246, 0.2549, 0.3614], ["S", "2i", 0.2441, 0.968, 0.0639], ["S", "2i", 0.4386, 0.128, 0.8381], ["S", "2i", 0.4359, 0.7709, 0.4802], ["S", "2i", 0.4539, 0.2823, 0.0664], ["S", "2i", 0.4509, 0.5094, 0.2982], ["S", "2i", 0.4712, 0.8436, 0.7082]], "relaxed_in": "r²SCAN+rVV10", "starting_structure": "a calculated one from the Materials Project"}, "values": {"mean_charges_e": {"Cs": 0.88, "Re": 1.02, "C": 0.7, "N": -1.44, "S": -0.75}, "charges_of_unlike_sites_e": {"S1": -0.73, "S2": -0.73, "S3": -0.73, "S4": -0.74, "S5": -0.71, "S6": -0.71, "S7": -0.73, "S8": -0.74, "S9": -0.89}, "mean_basin_volumes_Å3": {"Cs": 38.4, "Re": 13.2, "C": 12.2, "N": 24.2, "S": 28.6}}, "ground_state": {"method": "r²SCAN+rVV10", "program": "our DFT code", "energy_above_hull_meV_per_atom": 0, "magnetic_order": "none"}, "notes_on_the_results": {"notes": ["The basins leave out 4% of the cell, where the density is under 0.001 electrons per bohr³."]}, "run_times": {"this_property": ["Our DFT code, r²SCAN+rVV10 single point with Bader charges (54 atoms, 45 k-points): 1.9 min on 16 vCPUs (AMD EPYC)."]}}